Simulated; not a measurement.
{"formula": "K2SrCd2Se4", "space_group": "C2/m", "property": "band gap", "method": {"name": "HSE06, without phonons or spin–orbit coupling, but for the values that name the coupling", "program": "dft", "known_error": "In our tests on 150 semiconductors to which it gave 1 to 4 eV, HSE06 missed the measured gap by 0.3 eV on average, and was up to about 1 eV too narrow in ionic ones."}, "notes": ["HSE06's band edges were sought on its k-mesh, at points where the ground state's bands lie at or near their edges, and where its own levels pointed to a narrower gap. So a place that symmetry doesn't fix is usually taken from those bands, and is only rough.", "Coordinates of k are in the reciprocal axes of the conventional cell."], "values": {"band_gap_eV": 2.12, "gap_type": "indirect, but nearly direct", "valence_top_at": "near k = (0.08, 0.11, 0.01)", "conduction_bottom_at": "Γ", "least_direct_gap_eV": 2.13, "least_direct_gap_at": "Γ", "band_gap_with_spin_orbit_eV": 2.08}, "structure": {"cell": {"a": 16.409, "b": 4.331, "c": 8.041, "beta": 110.28}, "sites": [["K", "4i", 0.1214, 0, 0.5474], ["Sr", "2a", 0, 0, 0], ["Cd", "4i", 0.3281, 0, 0.0181], ["Se", "4i", 0.2106, 0, 0.1971], ["Se", "4i", 0.4814, 0, 0.254]], "relaxed_in": "r²SCAN+rVV10", "starting_structure": "a calculated one from the Alexandria database"}, "ground_state": {"method": "r²SCAN+rVV10", "program": "dft", "energy_above_hull_meV_per_atom": 18, "band_gap_eV": 1.62, "magnetic_order": "none"}, "notes_on_the_results": {"notes": ["At their nearest, the two edges' k-points lie 0.16 Å⁻¹ apart.", "The gap with spin–orbit coupling is HSE06's, less the 0.04 eV that the coupling takes from the gap in r²SCAN on this structure."]}, "run_times": {"this_property": ["HSE06 single point with band energies (9 atoms, 36 k-points, bands at 5 k-points): 30 s on 16 vCPUs (Intel Xeon).", "r²SCAN single point, 2 runs (9 atoms): 8 s (36 k-points) and 19 s (160 k-points) on 4 vCPUs (Intel Xeon).", "r²SCAN single point with band energies, 3 runs (9 atoms, 36 k-points): from 11 s (bands at 20 k-points) to 26 s (bands at 85 k-points) on 4 vCPUs (Intel Xeon), summing to 55 s.", "r²SCAN+SOC single point with band energies (9 atoms, 36 k-points, with a search for the band edges over many further k-points): 6 s on 16 vCPUs (AMD EPYC).", "Together these used 15 vCPU-minutes.", "Of these, the runs added for a study of the band edges with spin–orbit coupling (methods run: r²SCAN, r²SCAN+SOC) used 7.1 vCPU-minutes.", "A calculation may also rest on runs that weren't added for it."]}}